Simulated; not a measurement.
{"formula": "C10H11NO3S", "space_group": "P-1", "property": "effective masses", "method": {"name": "r²SCAN+rVV10 without spin–orbit coupling or phonons, as the bare bands' conductivity masses, averaged over each edge's carriers at 300 K", "program": "The DFT code and BoltzTraP2 26.3.1"}, "notes": ["A carrier's mass is the harmonic mean over directions.", "The distance to the next band is the least at one k-point, among the states within 0.1 eV of the edge.", "A density-of-states mass gives the effective density of states at 300 K, and can lie under the conductivity mass where a band isn't parabolic.", "Values are capped at 50 mₑ. A heavier mass is only rough, and the interpolation's noise can make it far too light.", "Coordinates of k are in the reciprocal axes of the conventional cell.", "The remaining notes are on the crystal's structure and ground state.", "In a crystal of molecules, the gap in r²SCAN+rVV10 was typically 35 to 45% narrower than by G₀W₀ in our tests."], "values": {"electron_mass_mₑ": "over 50", "electron_masses_by_direction_mₑ": {"at 4° from [1−10]": 24, "at 13° from [110]": "over 50", "at 13° from the normal to the ab plane": "over 50"}, "electron_density_of_states_mass_mₑ": 21, "effective_density_of_conduction_states_at_300_K_per_cm3": 2.3e+21, "conduction_bottom_at": "near k = (0.4, 0.27, −0.2)", "distance_to_the_next_conduction_band_eV": 0.06, "hole_mass_mₑ": 6.1, "hole_masses_by_direction_mₑ": {"along b": 2.3, "at 27° from a": 18, "at 9° from the normal to the ab plane": "over 50"}, "hole_density_of_states_mass_mₑ": 7.1, "effective_density_of_valence_states_at_300_K_per_cm3": 4.7e+20, "valence_top_at": "zone-boundary point k = (0, 0, 0.5)", "distance_to_the_next_valence_band_eV": 0.14}, "structure": {"cell": {"a": 8.093, "b": 8.515, "c": 8.666, "alpha": 99.41, "beta": 108.05, "gamma": 115.44}, "sites": [["C", "2i", -0.0159, 0.3832, 0.1534], ["C", "2i", 0.0816, 0.8381, 0.1055], ["C", "2i", 0.0946, 0.7868, 0.5185], ["C", "2i", 0.1474, 0.7492, 1.0111], ["C", "2i", 0.1188, 0.2086, 0.9704], ["C", "2i", 0.1853, 0.4284, 0.2314], ["C", "2i", 0.2284, 0.1359, 0.9041], ["C", "2i", 0.2487, 0.9591, 0.6743], ["C", "2i", 0.2475, 0.3383, 0.1361], ["C", "2i", 0.3796, 0.116, 0.6281], ["H", "2i", -0.0003, 0.6746, 0.552], ["H", "2i", -0.0029, 0.8153, 0.4235], ["H", "2i", 0.0725, 0.5489, 0.7784], ["H", "2i", 0.1845, 0.9432, 0.2324], ["H", "2i", 0.1752, 0.741, 0.4604], ["H", "2i", 0.3037, 0.7842, 0.0638], ["H", "2i", 0.2868, 0.5277, 0.3614], ["H", "2i", 0.2863, 0.1392, 0.5236], ["H", "2i", 0.3403, 0.931, 0.7754], ["H", "2i", 0.4761, 0.0802, 0.585], ["H", "2i", 0.4754, 0.2445, 0.7384], ["O", "2i", 0.1318, 0.0171, 0.7467], ["O", "2i", 0.3575, 0.4751, 0.7889], ["O", "2i", 0.4785, 0.7235, 0.6703], ["N", "2i", 0.4149, 0.1947, 0.0065], ["S", "2i", 0.4826, 0.348, 0.1909]], "relaxed_in": "r²SCAN+rVV10", "starting_structure": "a measured one from the Crystallography Open Database"}, "ground_state": {"method": "r²SCAN+rVV10", "program": "dft", "energy_above_hull_meV_per_atom": 227, "magnetic_order": "none"}, "notes_on_the_results": {"notes": ["Electrons, whose edge lies at a point near k = (0.4, 0.27, −0.2): 24.3 mₑ at 4° from [1−10], 140 at 13° from [110] and 310 at 13° from the normal to the ab plane, with a harmonic mean of 58. Their density-of-states mass, with all bands and valleys, is 20.5 mₑ. At the edge's own wavevector, the next band lies 0.19 eV higher. Among the states within 0.1 eV of the edge, that vertical distance falls to about 0.06 eV.", "Holes, whose edge lies at the zone-boundary point k = (0, 0, 0.5): 2.34 mₑ along b, 17.8 at 27° from a and 82 at 9° from the normal to the ab plane, with a harmonic mean of 6.06. Their density-of-states mass, with all bands and valleys, is 7.09 mₑ. At the edge's own wavevector, the next band lies 0.24 eV lower. Among the states within 0.1 eV of the edge, that vertical distance falls to about 0.14 eV.", "The remaining notes are on the crystal's structure and ground state.", "Its volume ends 7% smaller than in the measured structure from which it began. The calculation leaves out thermal and zero-point expansion."], "on_the_method": {"known_error": "We have no test on crystals of molecules or on bands as narrow as its electrons' and holes', whose masses depend strongly on the functional, and whose real carriers often hop as small polarons."}}, "run_times": {"this_property": ["r²SCAN+rVV10 single point with band energies, 6 runs (52 atoms, 3×3×3 k-mesh): from 9 s (bands at 1 k-point) to 47 s (bands at 320 k-points) on 16 vCPUs (Intel Xeon), summing to 3.0 min.", "BoltzTraP2, band interpolation and Boltzmann transport (52 atoms, 6 bands, 429 irreducible k-points): 5 s on 4 vCPUs (AMD EPYC).", "Together these used 49 vCPU-minutes."]}}